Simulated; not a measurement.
{"formula": "Ag3Ni2RhO6", "space_group": "C2/m", "property": "relaxed structure and formation energy", "method": {"name": "r²SCAN+U (U = 2.4 eV on Ni)", "program": "dft", "known_error": "On oxides and halides with a U in our tests, it missed measured formation enthalpies by 0.03 eV per atom and volumes by 1% on average. Its competing phases and elements may have used any of our builds. Put on one zero, their energies agreed within 0.13 meV per atom in nine of ten, but about one magnetic run in fifty ended in another state."}, "notes": ["A learned potential took the relaxation's first steps, and DFT finished it. No distortion of lower symmetry was looked for, except any that an order of spins or orbitals brings, so the crystal may be unstable against one.", "The hull is built from a list of measured and predicted phases of these elements, in the same method. Most of those were relaxed by a learned potential and then loosely by DFT, which in a few left the potential's cell as it was.", "The energies of the metals with a U, and of O₂, F₂ and Cl₂, each have a shift that is fitted to measured formation enthalpies.", "The states at the Fermi level are averaged over about 0.1 eV.", "A label such as Ag1 counts that element's sites, in the structure's order.", "The formation energy is relative to fcc Ag, Ni's fitted energy, fcc Rh and O₂'s fitted energy.", "Our list of phases has no other structure of this formula, so none was compared.", "The calculation leaves out spin–orbit coupling, which is strong on Rh, and can change or remove the moments, and with them the order and any gap.", "r²SCAN+U can choose the wrong magnetic order, or give one to a crystal that really has none."], "caution": "Some of these results are doubtful; see the notes after them.", "values": {"formation_energy_eV_per_atom": -0.813, "energy_above_hull_meV_per_atom": 0, "band_gap_eV": 0.0, "states_at_fermi_level_per_eV_per_atom": 0.37, "unenhanced_sommerfeld_coefficient_mJ_per_K2_per_mol_of_atoms": 0.88, "density_g_per_cm3": 7.35, "volume_Å3_per_atom": 12.05, "magnetic_order": "ferrimagnetic", "kind_of_order_is_decided_in_this_method": true, "net_moment_μB_per_formula_unit": 2.0, "dimensions_of_bonding": 3, "is_polar": false, "nearest_neighbours_Å": {"Rh–O": 1.99, "Ni–O": 2.02, "Ag–O": 2.07}, "neighbours": {"Ag1": "2 O at 2.07 Å (180° apart) and 6 Ag (4 at 3.00 and 2 at 3.03 Å)", "Ag2": "2 O at 2.07 Å (180° apart) and 6 Ag at 2.97 to 3.03 Å", "Ni": "6 O at 2.02 Å [NiO₆ octahedron, angles 82 to 97°]", "Rh": "6 O at 1.99 Å [RhO₆ octahedron, angles 84 to 96°]", "O1": "1 Rh at 1.99 Å, 2 Ni at 2.02 Å and 1 Ag at 2.07 Å", "O2": "1 Rh at 1.99 Å, 2 Ni at 2.02 Å and 1 Ag at 2.07 Å"}, "shortest_distances_of_other_pairs_Å": {"Ni–Rh": 3.0, "Ni–Ni": 3.01, "Ag–Rh": 3.53, "Ag–Ni": 3.54}, "lowest_mixture_of_other_formulas": [{"formula": "Ag2NiRhO4", "space_group": "P2/m", "share_of_atoms": 0.667, "formation_energy_eV_per_atom": -0.821, "structure_is_by_analogy": true}, {"formula": "AgNiO2", "space_group": "P6_3/mmc", "share_of_atoms": 0.333, "formation_energy_eV_per_atom": -0.76, "structure_is_from": "the Materials Project"}], "energy_above_that_mixture_meV_per_atom": -12}, "structure": {"cell": {"a": 5.203, "b": 9.019, "c": 6.404, "beta": 105.75}, "sites": [["Ag", "2a", 0, 0, 0], ["Ag", "4g", 0, 0.3354, 0], ["Ni", "4h", 0, 0.1666, 0.5], ["Rh", "2d", 0, 0.5, 0.5], ["O", "4i", 0.1161, 0, 0.3352], ["O", "8j", 0.1099, 0.3357, 0.336]], "relaxed_in": "r²SCAN+U (U = 2.4 eV on Ni)", "before_relaxation": {"source": "a guess, made by putting other elements into another crystal's structure, and relaxing or resizing it with learned potentials", "space_group": "C2/m", "cell": {"a": 5.163, "b": 9, "c": 6.357, "beta": 105.9}, "sites": [["Ag", "2a", 0, 0, 0], ["Ag", "4g", 0, 0.3334, 0], ["Ni", "4h", 0, 0.1667, 0.5], ["Rh", "2d", 0, 0.5, 0.5], ["O", "4i", 0.1055, 0, 0.3384], ["O", "8j", 0.115, 0.3306, 0.3387]]}}, "notes_on_the_results": {"notes": ["Through its 6 O, Ni shares edges with 3 Ni and 3 Rh. Through its 6 O, Rh shares edges with 6 Ni. That count leaves out Ag.", "The relaxed crystal is itself among the listed phases, one built by analogy with a form of Li₃Ni₂RhO₆.", "Occupations of the d shells' natural orbitals, out of 1 for each spin, with U = 2.4 eV on Ni: Ni, majority 1.00 × 3, 0.94 × 2 and minority 1.00 × 2, 0.99, 0.18 × 2.", "The electrons with a U may settle in several states, and this is the lowest that a search found in this cell.", "The crystal comes out as a metal with its U, which suits insulators: a U favours moments, and an order of charges or orbitals that would open a gap can be missed."]}, "run_times": {"relaxation_and_ground_state": ["The learned potential PET-OMat, first guess at the structure, which DFT may not use (12 atoms): 7 s on 4 vCPUs (AMD EPYC).", "r²SCAN+U single point (12 atoms, 80 k-points, spin-polarised): 47 s on 4 vCPUs (AMD EPYC).", "r²SCAN+U single point, 4 runs (spin-polarised, light settings): from 14 s (12 atoms, 180 k-points) to 28 s (24 atoms, 120 k-points) on 16 vCPUs (AMD EPYC), summing to 83 s.", "r²SCAN+U search for the lowest filling of the orbitals, 2 runs (12 atoms, 18 k-points, spin-polarised, light settings): 12 to 25 s each on 4 vCPUs (AMD EPYC).", "r²SCAN+U single point, 4 runs (12 atoms): from 7 s (40 k-points, spin-polarised, light settings) to 14 s (180 k-points, light settings) on 4 vCPUs (AMD EPYC), summing to 45 s.", "r²SCAN+U single point, 15 runs (spin-polarised): from 9 s (12 atoms, 180 k-points, light settings) to 59 s (24 atoms, 320 k-points) on 16 vCPUs (AMD EPYC), summing to 4.7 min.", "r²SCAN+U relaxation, 2 runs (spin-polarised, 5 steps): 25 s (12 atoms, 240 k-points) and 83 s (24 atoms, 320 k-points) on 16 vCPUs (AMD EPYC).", "r²SCAN+U single point with band energies, 2 runs (12 atoms, 640 k-points, spin-polarised): 25 s (bands at 398 k-points) and 27 s (bands at 18 k-points) on 16 vCPUs (AMD EPYC).", "Together these used 2.5 vCPU-hours."]}}